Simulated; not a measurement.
{"formula": "Al2SbAs", "space_group": "I-42d", "property": "point defect", "of": {"defect": "Ho on Al's site"}, "method": {"name": "HSE06 supercell at one k-point, with the atoms held where r²SCAN+rVV10 left them after a search in PBEsol, and corrected for its size, with the 4f electrons of Ho held in the core, as many as Ho³⁺ has", "program": "VASP 6.6.1, with our DFT code for the band gap and the permittivities, and pydefect 0.10.1 for the correction", "known_error": "This sort of defect wasn't checked systematically, but donors' levels deeper than 0.1 eV were 0.3 eV from measured ones on average, and anion vacancies' 0.5 eV; any level at which the 4f shell of Ho gains or loses an electron is missing, and so is any charge that needs one."}, "notes": ["Charges from +2 to −2 were calculated, in a supercell of 48 atoms whose images lie 11.1 Å apart. There, at one mean-value k-point, away from Γ, VASP relaxed 16 defect structures with PBEsol, and then, with r²SCAN+rVV10, the best at each charge that the defect held. A relaxation stops, often at its first step in the second functional, once it is predicted to gain under 4 meV more in the first or 8 meV in the second, and that gain is counted. One that runs out of steps may have up to 50 meV left. The size correction (after Kumagai and Oba) uses a static permittivity of 11.0 to 11.1 by axis.", "The 4f electrons of Ho are held in the core, so any band edge, level or trapping that they would bring is left out.", "An electron that might trap itself beside it wasn't sought. Only the nearest neighbours are listed, so longer bonds may be left out.", "The remaining notes are on the crystal's structure and ground state.", "The gap in r²SCAN+rVV10 is typically 20 to 30% too narrow, by our tests.", "With spin–orbit coupling a gap in r²SCAN+rVV10 is usually too narrow, so it needn't be nearer the real one than the gap without."], "values": {"host_band_gap_eV": 1.83, "stable_charges": [0], "transition_levels": []}, "structure": {"cell": {"a": 5.914, "c": 11.784}, "sites": [["Al", "8d", 0.2763, 0.25, 0.125], ["Sb", "4a", 0, 0, 0], ["As", "4b", 0, 0, 0.5]], "relaxed_in": "r²SCAN+rVV10", "starting_structure": "a calculated one from the Alexandria database"}, "ground_state": {"method": "r²SCAN+rVV10", "program": "our DFT code", "energy_above_hull_meV_per_atom": 18, "magnetic_order": "none"}, "notes_on_the_results": {"notes": ["VASP then ran HSE06 on two of the defect's structures and on the perfect cell, with the atoms held. Those are the states that were stable in r²SCAN or might become so, and the hybrid hasn't tested any other charge. The valence-band top is the perfect cell's highest level, moved by r²SCAN's step from its k-point to the true top, and the gap of 1.8 eV is HSE06's by our DFT code. These values leave out spin–orbit coupling, which narrows the ground state's gap by 0.14 eV.", "The defect is neutral at every Fermi level, with no level found in the gap. No positive state was found to be stable in the gap. No negative state was found to be stable in the gap (though the crossing (0/−1) lies only 0.36 eV inside the conduction band).", "Counting from the valence-band top, the study from r²SCAN+rVV10's energies, in the same gap, has no level in the gap.", "At a charge of 0, it has 2 As at 2.70 Å and 2 Sb at 2.90 Å, where Al had 2 As at 2.47 Å and 2 Sb at 2.65 Å."]}, "run_times": {"this_property": ["Our DFT code, r²SCAN single point, 2 runs (8 atoms): 6 s (75 k-points) and 6 s (200 k-points) on 4 vCPUs.", "Our DFT code, r²SCAN single point with band energies, 3 runs (8 atoms): from 7 s (75 k-points, bands at 49 k-points) to 8 s (5×5×5 k-mesh, bands at 4 k-points) on 4 vCPUs, summing to 22 s.", "Our DFT code, HSE06 single point with band energies (8 atoms, 75 k-points, bands at 2 k-points): 37 s on 16 vCPUs (AMD EPYC).", "Our DFT code, r²SCAN DFPT Γ-point phonons, permittivity and Born charges with their ground state (8 atoms, 75 k-points, 7×7×7 k-mesh for the density and further k-points of its own for the field's response): 34 s on 16 vCPUs (AMD EPYC).", "pydefect, finite-size charge corrections, 18 runs: 2 to 3 s each on 4 vCPUs (AMD EPYC), summing to 49 s.", "Its runs, timed or not, include those on the perfect crystal, and the semilocal search for the defect's structures."]}}